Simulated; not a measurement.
{"formula": "Ba3Ag9Al2", "space_group": "Immm", "property": "optical response and colour of a metal", "method": {"name": "r²SCAN", "program": "dft", "known_error": "In our tests on 21 metals, its reflectance near 633 nm missed the measured one by 4 percentage points in the median, but by 19 to 28 in copper, TiN and AuAl₂, and in an earlier test by 38 in VN."}, "notes": ["The spectrum is that of independent particles, without local fields or spin–orbit coupling. The free electrons' damping isn't calculated, but taken as 0.1 eV. The transitions between bands are smeared by 0.1 eV, and their lifetimes, which would smooth peaks and dips, are left out.", "A reflectance is a flat surface's at normal incidence, and the colour is that of its mirror reflection in daylight. They and ε are means over polarisations. The film is free-standing and has that mean ε, and the sunlight is AM1.5G. The sphere is far smaller than the wavelength, and a value for a range is a mean over photon energy.", "r²SCAN puts the filled d bands of Ag too high, so any transitions from them begin too low, in a true metal by some tenths of an eV.", "The lowest plasmon is taken as the first energy at which ε₁ rises through zero with an ε₂ under 2, or under 5 if that zero is sharp. The strongest peak of energy loss can lie far higher."], "caution": "The crystal's structure or ground state is in some doubt; see the notes after the results.", "structure": {"cell": {"a": 4.7, "b": 10.975, "c": 13.576}, "sites": [["Ba", "2a", 0, 0, 0], ["Ba", "4i", 0, 0, 0.3044], ["Ag", "2d", 0.5, 0, 0.5], ["Ag", "8l", 0, 0.283, 0.105], ["Ag", "8l", 0, 0.3094, 0.3119], ["Al", "4h", 0, 0.2311, 0.5]], "relaxed_in": "r²SCAN", "starting_structure": "a guess, made by putting other elements into a known structure and scaling its cell"}, "values": {"unscreened_plasma_energy_of_free_electrons_eV": 3.55, "least_unscreened_plasma_energy_over_polarisations_eV": 2.58, "polarisation_of_plasmon_and_onset": "along a", "lowest_plasmon_eV": 7.57, "interband_onset_eV": null, "reflectance_percent": {"450 nm": 57, "550 nm": 61, "633 nm": 63, "650 nm": 64}, "permittivity_at_633_nm": {"ε1": -8.2, "ε2": 12}, "interband_ε2": {"0.5 eV": 66, "0.75 eV": 47, "1 eV": 34, "1.25 eV": 23, "1.5 eV": 18, "2 eV": 11, "3 eV": 5.3, "5 eV": 4.1}, "plasmonic_quality_−ε1/ε2_at_633_nm": 0.69, "colour_CIELAB": {"L*": 82, "a*": 0, "b*": 4, "C*": 4}, "sunlight_absorbed_by_an_opaque_piece_percent": 35, "daylight_through_a_10_nm_film_percent": 38, "width_of_hyperbolic_range_eV": 0.0, "absorption_of_a_small_sphere_in_water_um2_per_um3": {"400 to 700 nm": 32, "700 to 1350 nm": 5.6}, "mean_interband_ε2_from_800_to_2500_nm": 35}, "ground_state": {"method": "r²SCAN", "program": "dft", "energy_above_hull_meV_per_atom": 90, "magnetic_order": "none"}, "notes_on_the_results": {"notes": ["The free electrons' plasma energy is 3.55 eV (4.2 along a, 2.6 along b and 3.7 along c). The plasmon is given for light polarised along a, where the crystal conducts best. With the transitions between bands, the lowest plasmon lies at 7.57 eV, where that polarisation's ε₁ rises through zero and ε₂, with the free electrons' part, is 1.6. By axis, the lowest plasmons are: 7.57 eV along a, none under 8 eV (a zero at 4.08 eV is too damped) along b and 7.66 eV along c.", "For light polarised along a, the ε₂ of the transitions between bands is already over 1 at 0.3 eV, the lowest energy that is looked at, so no onset is given. A clear window, in which it stays under 1 just above the plasmon, is looked for only where the plasmon lies under 5 eV.", "At 633 nm, by axis, ε is −9.7 + 12i along a, −4.0 + 12i along b and −11 + 11i along c. Depending on the polarisation, it reflects 66% along a, 53% along b and 69% along c, a contrast of 15 points by the unrounded values.", "Between 0.5 and 5 eV, a small sphere of it in water absorbs with its most prominent peak at 3.68 eV, where its cross-section for each volume is 83 μm² per μm³ and ε is −2.7 + 3.4i for the polarisation that absorbs most. The sphere's plasmon needs ε₁ near −3.5 and a small ε₂.", "From 4.09 eV to 5.01 eV, ε₁ is negative for one polarisation and positive for another, and that is the widest of several such stretches. But to count as hyperbolic it has to be larger in size than ε₂ in both, and no such range is 0.05 eV wide. Within that stretch it comes nearest at 4.36 eV, where ε is −0.98 + 3.7i along a, 1.1 + 4.2i along b and −0.73 + 5.0i along c.", "The remaining notes are on the crystal's structure and ground state.", "The crystal's relaxation moved far from the starting structure."]}, "run_times": {"this_property": ["r²SCAN single point with independent-particle optics (14 atoms, 160 k-points, 80-point k-mesh for the optics, 218 bands, k·p interpolation between the k-points): 3.0 min on 4 vCPUs (AMD EPYC)."]}}